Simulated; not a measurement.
{"formula": "SrLa2Ag2Al7", "space_group": "R-3m", "property": "orbital make-up of the electronic states", "method": {"name": "r²SCAN, with Löwdin's projections of the states", "program": "our DFT code", "known_error": "In our tests on 61 crystals, our DFT code and VASP agreed within 0.05 eV on a centre and 1 point on a share nine times in ten, but another choice of orbitals often changes a share by 10 to 60% of itself, and typically moves a centre by 0.1 eV, or by 0.3 for an early metal's d and 0.7 for a metal's p."}, "notes": ["Our DFT code projects the states on free atoms' orbitals, made orthogonal by Löwdin's method, and our own script averages over energy, so counts and shares are approximate.", "A shell's centre is the mean energy of the middle 80% of its filled states, over all its element's atoms, and its marks are the means around their 10% and 90% points. Its count includes its share of the bonds, so a formally empty shell has one too.", "Energies are from the Fermi level, and states are counted down to −12 eV, or −17 for La 5d and Al 3p. A shell may have gaps between its marks, so its centre is a mean and needn't be a level. Weight in a distant band can pull a mark far out, and the centre too.", "Densities of states are of both spins, and are converged to about 5%, except beside narrow peaks and in dips. Those at the Fermi level are averaged over about 0.1 eV, so beside a steep edge they take in its tail.", "The rest of the states lies in shells that aren't named, such as most elements' outer s, or in no orbital, as between the atoms. Most metals' empty p shells aren't projected on, so their neighbours' counts and shares take in part of that weight.", "The empty d shell of Sr is projected on for the shares, and not for the counts.", "The d shells of Sr and La are wide enough to take in part of the neighbours' states, so their weight in the filled states and at the Fermi level can be too high.", "The f shell of La is empty in the free atom, so its count is mixed in from other states, and its weight in the filled states and at the Fermi level depends much on the projection."], "structure": {"cell": {"a": 5.724, "c": 27.097}, "sites": [["Sr", "3a", 0, 0, 0], ["La", "6c", 0, 0, 0.1432], ["Ag", "6c", 0, 0, 0.3363], ["Al", "3b", 0, 0, 0.5], ["Al", "18h", 0.1627, 0.8373, 0.2519]], "relaxed_in": "r²SCAN", "starting_structure": "a calculated one from the Open Quantum Materials Database"}, "values": {"filled_shells": {"La 5d": {"electrons_per_atom": 2.4, "centre_eV": -1.94, "lower_mark_eV": -5.5, "upper_mark_eV": -0.3}, "La 4f": {"electrons_per_atom": 0.1, "centre_eV": -1.3, "lower_mark_eV": -3.8, "upper_mark_eV": -0.2}, "Ag 4d": {"electrons_per_atom": 9.8, "centre_eV": -5.52, "lower_mark_eV": -6.3, "upper_mark_eV": -4.5}, "Al 3p": {"electrons_per_atom": 2.3, "centre_eV": -2.79, "lower_mark_eV": -6.8, "upper_mark_eV": -0.6}}, "states_at_the_fermi_level_per_eV_per_atom": 0.44, "mean_states_per_eV_per_atom_in_ranges_from_the_fermi_level": {"−1.5 to 0 eV": 0.51, "−0.3 to 0 eV": 0.48, "0 to 0.3 eV": 0.35, "0 to 1.5 eV": 0.42}, "shares_at_the_fermi_level_percent": {"Al 3p": 43, "La 5d": 32, "Sr 4d": 8, "La 4f": 3, "Ag 4d": 2, "the rest": 12}, "states_at_the_fermi_level_per_eV_per_atom_of_its_element": {"Sr 4d": 0.41, "La 5d": 0.83, "La 4f": 0.079, "Ag 4d": 0.046, "Al 3p": 0.33}}, "ground_state": {"method": "r²SCAN", "program": "our DFT code", "energy_above_hull_meV_per_atom": 0, "magnetic_order": "none"}, "notes_on_the_results": {"notes": ["Within 1.5 eV of the Fermi level the density of states, per eV and atom and averaged over about 0.1 eV, is highest (0.70) at +1.40 eV. Within 1.5 eV of the Fermi level it is lowest (0.23) at +0.35 eV."]}, "run_times": {"this_property": ["Our DFT code, r²SCAN single point with density of states, 2 runs (12 atoms, 7×7×7 k-mesh, 14×14×14 k-mesh for the density of states): 28 to 32 s each on 16 vCPUs (AMD EPYC).", "Of these, the runs added for the analysis of the shells (methods run: r²SCAN) used 8.5 vCPU-minutes.", "Of these, the runs added for the analysis of the Fermi level (methods run: r²SCAN) used 7.5 vCPU-minutes.", "A calculation may also rest on runs that weren't added for it."]}}